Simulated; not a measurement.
{"material": "amorphous Ta₆₁Mg₃₉ oxide", "family": "amorphous high-κ oxides", "design": {"base": "Ta", "second": "Mg", "second_percent": 39, "third": null, "third_percent": 0, "fourth": null, "fourth_percent": 0, "nitrogen": 0}, "nominal_atomic_percent": {"Mg": 13.38, "O": 65.69, "Ta": 20.93}, "method": "One cell of this glass, which learned potentials quenched from the melt and DFT then relaxed. One cell's values scatter about the glass's. Springs kept the hot anions from pairing. So fast a quench leaves more disorder than a real glass has, and the composition may really crystallise or unmix. VASP then calculated the cells in r²SCAN+rVV10 at one k-point, without spin. A cell counts as relaxed if no force is over 0.15 eV/Å. A learned potential proposes how the ions follow a strain or a field, and directions in which it slides are pinned. That can leave one cell's modulus a fifth too high. The moduli are Voigt's averages, an upper bound. Neighbours are counted within 1.32 times the cation's usual distance to its three nearest anions, and their means are over the cations. The mean bond length averages each kind of bond's median. The formation energy is from the elements' crystals and molecules, whose runs had their own cutoff and k-meshes, with no correction. The electrons' responses are plain r²SCAN's. The spectrum is of independent electrons on a finer mesh, with the empty bands raised by HSE06's shift. Tauc's line is fitted where α is 30,000 to 200,000 per cm, and no gap is given where it ends well below the cells' lowest transitions. The index is at 633 nm, from ε∞ in a finite field, with that spectrum's dispersion.", "check_against_measurements": {"summary": "Against measurements on dense films and bulk glasses of oxides and oxynitrides, this method's mean error, and its root-mean-square error in a change, were: density 1% low and 5% (45 cases); Young's modulus 18% low and 21% (29 cases); index 1% high and 3% (34 cases); dielectric constant κ 3% low and 37% (76 cases); Tauc gap 13% low and 23% (31 cases, and 1 with no value). Over amorphous materials of all sorts, they were 1% high and 2% for 50 bond lengths, and 1% high and 13% for 53 coordination numbers. No formation energy or thermal conductivity was compared.", "properties": {"density": {"bar": "met", "least_change_taken_as_resolved": "12%"}, "Young's modulus": {"bar": "missed, with an error in a change of 21% (23% among films), against a bar of 11% and 64% for predicting no change", "least_change_taken_as_resolved": "26%"}, "refractive index": {"bar": "missed, with an error in a change of 4.1% among films, against a bar of 3.5% and 19% for predicting no change", "least_change_taken_as_resolved": "7%"}, "dielectric constant κ": {"bar": "missed, with an error in a change of 37% (45% among films), against a bar of 15% and 90% for predicting no change", "least_change_taken_as_resolved": "57%"}, "Tauc gap": {"bar": "missed, with an error in a change of 23%, against a bar of 9% and 39% for predicting no change", "least_change_taken_as_resolved": "26%"}, "mean bond length": {"bar": "missed, with an error in a change of 2.7% among films, against a bar of 2% and 22% for predicting no change", "least_change_taken_as_resolved": "4%"}, "mean coordination number": {"bar": "missed, with an error in a change of 13% (15% among films), against a bar of 10% and 69% for predicting no change", "least_change_taken_as_resolved": "17%"}}}, "atoms_in_the_cell": {"Mg": 13, "O": 63, "Ta": 20}, "density_g_per_cm3": 7.137, "youngs_modulus_gpa": 116.227, "mean_coordination": 5.636, "mean_bond_length_angstrom": 2.011, "formation_energy_ev_per_atom": -3.061, "bulk_modulus_gpa": 112.451, "shear_modulus_gpa": 43.769, "failures": [], "structure_from_the_learned_potential": {"cubic_cell_side_angstrom": 10.526, "positions_angstrom": {"Mg": [[6.074, 9.29, 2.718], [6.548, 0.876, 4.611], [6.062, 3.72, 2.038], [2.342, 1.689, 6.365], [3.143, 8.352, 3.92], [8.423, 3.534, 3.995], [0.51, 9.93, 1.795], [5.991, 3.213, 6.308], [0.824, 6.6, 2.728], [8.042, 9.428, 7.674], [2.922, 4.263, 1.586], [3.163, 7.882, 8.391], [0.718, 2.391, 0.615]], "O": [[4.604, 7.043, 4.569], [0.591, 0.945, 6.88], [4.227, 10.411, 10.282], [3.318, 9.85, 5.206], [2.506, 0.177, 1.756], [7.043, 7.706, 1.689], [1.182, 4.913, 8.936], [2.625, 2.054, 4.508], [2.642, 3.023, 0.035], [4.135, 4.283, 6.348], [1.626, 8.728, 7.254], [9.12, 6.264, 1.173], [6.214, 5.734, 6.044], [9.158, 9.294, 1.104], [4.306, 8.601, 2.286], [7.609, 2.323, 2.499], [1.722, 8.237, 1.848], [1.548, 3.985, 6.114], [4.125, 5.129, 8.894], [7.387, 9.222, 9.573], [5.215, 2.0, 9.406], [4.288, 2.726, 1.996], [6.166, 10.456, 7.92], [9.896, 7.271, 9.641], [1.606, 7.224, 4.518], [5.033, 0.518, 3.343], [6.866, 6.697, 9.821], [7.016, 4.05, 7.822], [8.92, 5.054, 8.819], [0.103, 10.1, 3.726], [6.029, 9.53, 5.331], [8.549, 4.759, 5.531], [7.84, 10.305, 3.35], [10.03, 1.119, 1.441], [1.965, 8.997, 9.733], [10.524, 4.91, 3.553], [9.683, 3.644, 0.049], [2.5, 6.443, 7.102], [6.51, 10.392, 1.124], [4.744, 8.26, 7.177], [9.951, 8.507, 5.929], [1.541, 2.871, 2.408], [7.403, 7.695, 4.323], [6.635, 4.141, 0.016], [5.042, 1.475, 6.017], [7.638, 2.308, 5.443], [1.385, 1.021, 9.707], [4.099, 7.504, 10.224], [7.471, 4.931, 2.922], [8.55, 10.473, 5.972], [2.835, 4.811, 3.707], [5.555, 3.838, 4.112], [7.704, 1.539, 10.262], [9.75, 9.831, 8.594], [8.897, 2.276, 7.973], [3.163, 0.281, 7.827], [1.254, 5.501, 1.041], [10.09, 6.162, 6.893], [4.689, 5.301, 1.383], [9.704, 7.596, 3.347], [2.914, 2.71, 7.96], [10.17, 2.498, 4.755], [7.605, 7.553, 7.054]], "Ta": [[3.472, 1.383, 2.93], [8.084, 6.63, 2.812], [9.3, 1.643, 6.288], [2.548, 4.61, 7.66], [10.428, 5.476, 10.267], [6.025, 7.643, 5.869], [3.18, 8.888, 0.816], [8.355, 7.946, 0.043], [9.222, 9.213, 4.356], [8.211, 0.81, 1.615], [4.416, 5.093, 4.723], [0.962, 10.168, 8.406], [1.148, 3.605, 4.125], [0.871, 7.294, 6.231], [4.545, 10.274, 6.525], [3.308, 1.688, 9.512], [5.244, 5.841, 10.225], [8.145, 5.602, 7.037], [6.115, 0.306, 9.789], [7.98, 3.424, 9.42]]}}, "structure_relaxed_by_dft": {"cubic_cell_side_angstrom": 10.477, "positions_angstrom": {"Mg": [[6.062, 9.243, 2.749], [6.515, 0.975, 4.465], [6.035, 3.708, 2.045], [2.287, 1.209, 6.159], [3.099, 8.423, 3.952], [8.5, 3.562, 3.957], [0.504, 9.868, 1.821], [6.007, 3.278, 6.217], [0.886, 6.547, 2.745], [7.953, 9.389, 7.674], [2.914, 4.256, 1.512], [3.199, 7.961, 8.364], [0.735, 2.364, 0.609]], "O": [[4.558, 7.04, 4.543], [0.529, 0.804, 6.876], [4.172, 10.362, 10.241], [3.227, 9.978, 5.229], [2.481, 0.175, 1.779], [7.022, 7.66, 1.673], [1.167, 4.854, 8.87], [2.615, 2.169, 4.536], [2.596, 3.038, 10.406], [4.108, 4.258, 6.294], [1.602, 8.662, 7.256], [9.058, 6.208, 1.132], [6.165, 5.694, 5.991], [9.105, 9.262, 1.089], [4.298, 8.572, 2.32], [7.571, 2.308, 2.537], [1.718, 8.2, 1.892], [1.509, 4.391, 5.974], [4.125, 5.007, 8.874], [7.226, 9.153, 9.56], [5.143, 1.991, 9.304], [4.263, 2.73, 1.917], [6.188, 10.461, 7.865], [9.871, 7.217, 9.587], [1.651, 7.175, 4.536], [4.965, 0.568, 3.301], [6.865, 6.64, 9.714], [6.959, 4.023, 7.812], [8.873, 5.002, 8.802], [0.126, 10.066, 3.751], [5.951, 9.495, 5.191], [8.506, 4.715, 5.553], [7.824, 10.257, 3.345], [10.002, 1.115, 1.464], [1.925, 8.92, 9.742], [10.374, 4.849, 3.468], [9.643, 3.597, 0.065], [2.578, 6.46, 7.204], [6.457, 10.36, 1.152], [4.771, 8.267, 7.13], [9.991, 8.426, 5.916], [1.578, 2.856, 2.388], [7.415, 7.675, 4.305], [6.597, 4.113, 0.047], [5.104, 1.52, 5.972], [7.645, 2.304, 5.378], [1.356, 0.979, 9.661], [4.112, 7.471, 10.176], [7.422, 4.9, 2.941], [8.49, 10.374, 5.968], [2.803, 4.859, 3.59], [5.486, 3.795, 4.077], [7.657, 1.518, 10.234], [9.61, 9.707, 8.678], [8.848, 2.23, 7.954], [3.2, 0.191, 7.802], [1.277, 5.485, 1.034], [10.001, 6.161, 6.954], [4.683, 5.306, 1.395], [9.707, 7.557, 3.31], [2.7, 2.602, 7.725], [10.214, 2.498, 4.815], [7.56, 7.535, 7.016]], "Ta": [[3.401, 1.45, 2.906], [8.088, 6.578, 2.787], [9.239, 1.608, 6.262], [2.573, 4.562, 7.62], [10.396, 5.426, 10.211], [6.007, 7.6, 5.802], [3.175, 8.84, 0.845], [8.321, 7.903, 0.021], [9.21, 9.133, 4.388], [8.183, 0.798, 1.628], [4.361, 5.086, 4.665], [0.876, 10.039, 8.43], [1.165, 3.653, 4.124], [0.932, 7.148, 6.261], [4.642, 10.275, 6.493], [3.244, 1.691, 9.335], [5.244, 5.79, 10.174], [8.1, 5.589, 7.049], [6.05, 0.303, 9.78], [7.94, 3.381, 9.388]]}}, "run_times": ["melt and quench on the learned potential PET-MAD-S 1.6 (with VASP's single points, to correct its pressure), 6 runs (96 to 103 atoms): 3,370 to 5,355 s each on 4 vCPUs (AMD EPYC, Intel Xeon).", "r²SCAN+rVV10 relaxation in VASP, 6 runs (96 to 103 atoms): 344 to 2,009 s each on 16 vCPUs (AMD EPYC, Intel Xeon).", "r²SCAN response to a field in VASP, 4 runs (96 to 103 atoms): 780 to 1,807 s each on 16 vCPUs (AMD EPYC, Intel Xeon).", "r²SCAN+rVV10 force constants in VASP, 4 runs (96 to 103 atoms): 432 to 883 s each on 16 vCPUs (AMD EPYC, Intel Xeon).", "r²SCAN+rVV10 elastic constants in VASP, 6 runs (96 to 103 atoms): 702 to 1,763 s each on 16 vCPUs (AMD EPYC, Intel Xeon).", "HSE06 levels in VASP, 4 runs (96 to 103 atoms): 175 to 391 s each on 16 vCPUs (AMD EPYC, Intel Xeon).", "r²SCAN optical spectrum in VASP, 4 runs (96 to 103 atoms): 365 to 618 s each on 16 vCPUs (AMD EPYC, Intel Xeon)."]}